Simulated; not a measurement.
{"formula": "V2Mn2Co2GeSi", "space_group": "P-4m2", "property": "magnetic ground state among collinear orders", "method": {"name": "r²SCAN", "program": "dft", "known_error": "On metals of V to Ni other than oxides and halides in our tests, it told rightly whether a magnet has a net moment or is an antiferromagnet in 82 of 96, made strong magnets' net moments 14% too large on average, and gave moments to 13 of 22 that have no magnetic order. Its competing phases and elements may have used any of our builds. Put on one zero, their energies agreed within 0.13 meV per atom in nine of ten, but about one magnetic run in fifty ended in another state."}, "notes": ["The moments are spins alone, and a site's is that within a sphere whose radius is about 0.4 of its atom's shortest bond.", "A label such as V1 counts that element's sites, in the structure's order.", "The polarisation is averaged over about 0.1 eV.", "r²SCAN puts the magnetic metals Cr, Fe and Co too low in energy beside many of their compounds, so one that has been made can seem unstable, most of all where that element is among its competing phases.", "r²SCAN can give a metal moments that are too large, or that the real one lacks, and can choose the wrong order."], "caution": "Some of these results are doubtful; see the notes after them.", "structure": {"cell": {"a": 4.011, "c": 5.689}, "sites": [["V", "1a", 0, 0, 0], ["V", "1c", 0.5, 0.5, 0.5], ["Mn", "2g", 0, 0.5, 0.254], ["Co", "2g", 0, 0.5, 0.7436], ["Ge", "1b", 0.5, 0.5, 0], ["Si", "1d", 0, 0, 0.5]], "relaxed_in": "r²SCAN", "starting_structure": "a calculated one from the Open Quantum Materials Database"}, "values": {"magnetic_order": "ferrimagnetic", "kind_of_order_is_decided_in_this_method": true, "net_moment_μB_per_formula_unit": 2.0, "magnetisation_T": 0.25, "site_moments_μB": {"V1": 0.78, "V2": 0.65, "Mn": -0.82, "Co": 1.14}, "spin_polarisation_at_fermi_level_percent": 100, "whole_band_gap_of_the_insulating_spin_eV": 0.75, "list_of_orders": [{"order": "the ground state's order (spins opposed in all of the Mn–V2 pairs at 2.45 Å, all of the Co–Mn pairs at 2.79 Å, all at 2.84 Å and none of the Co–Co pairs at 3.97 Å)", "energy_meV_per_magnetic_atom": 0}, {"order": "spins opposed in none of the Co–Mn pairs at 2.79 Å, half at 2.84 Å and half of the Co–Co pairs at 3.97 Å (no moment on V)", "energy_meV_per_magnetic_atom": 12.3}, {"order": "spins opposed in all of the Co–Mn pairs at 2.79 Å, none at 2.84 Å and all of the Co–Co pairs at 3.97 Å (no moment on V)", "energy_meV_per_magnetic_atom": 13.2}]}, "ground_state": {"method": "r²SCAN", "program": "dft", "energy_above_hull_meV_per_atom": 145}, "notes_on_the_results": {"notes": ["By their coarse meshes of k-points, the list's energies can be several meV off.", "Spins are opposed in all of the Mn–V2 pairs at 2.45 Å and in all of the Mn–V1 pairs at 2.47 Å.", "This is the lowest state found from 31 collinear starts. The list's distances and energies, per V or Mn or Co atom, are from rougher runs with fewer k-points, on the structure relaxed from parallel spins. Some spins of a parallel start turned over by themselves, so there is no relaxed parallel state to compare with. The list leaves out further states, from +32 up.", "It is a half-metal, with its gap in the minority spin."]}}